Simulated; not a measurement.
{"formula": "MgGa2O4", "space_group": "Imma", "property": "point defect", "of": {"defect": "Si on Ga's site", "site": ["Ga", "4e", 0, 0.25, 0.6347]}, "method": {"name": "HSE06 supercell at one k-point, with the atoms held where r²SCAN left them after a search in PBEsol, and corrected for its size", "program": "VASP 6.6.1, with our DFT code for the band gap and the permittivities, and pydefect 0.10.1 for the correction"}, "notes": ["Charges from +1 to −1 were calculated, in a supercell of 84 atoms whose images lie 10.1 Å apart. There, at one mean-value k-point, away from Γ, VASP relaxed twelve defect structures with PBEsol, and then, with r²SCAN, the best at each charge that the defect held. A relaxation stops, often at its first step in the second functional, once it is predicted to gain under 4 meV more in the first or 8 meV in the second, and that gain is counted. One that runs out of steps may have up to 50 meV left. The size correction (after Kumagai and Oba) uses a static permittivity of 9.1 to 10.5 by axis. Of two sites it is on the one that is lowest at a charge of +1, by 0.12 eV in PBEsol. Its other charges were started only there, and on another site its levels may differ.", "Only the nearest neighbours are listed, so longer bonds may be left out.", "The remaining notes are on the crystal's structure and ground state.", "The gap in r²SCAN is typically 20 to 30% too narrow, by our tests."], "caution": "Some of these results are doubtful; see the notes after them.", "structure": {"cell": {"a": 5.814, "b": 5.898, "c": 8.241}, "sites": [["Mg", "4c", 0.25, 0.25, 0.25], ["Ga", "4a", 0, 0, 0], ["Ga", "4e", 0, 0.25, 0.6347], ["O", "8h", 0, 0.009, 0.2375], ["O", "8i", 0.2359, 0.25, 0.0003]], "relaxed_in": "r²SCAN", "starting_structure": "a calculated one from the Materials Project"}, "values": {"host_band_gap_eV": 4.55, "stable_charges": [1, 0], "transition_levels": [{"charges": "+1/0", "above_valence_band_eV": 4.51, "below_conduction_band_eV": 0.04, "kind": "shallow donor"}]}, "ground_state": {"method": "r²SCAN", "program": "our DFT code", "energy_above_hull_meV_per_atom": 6, "magnetic_order": "none"}, "notes_on_the_results": {"notes": ["VASP then ran HSE06 on two of the defect's structures and on the perfect cell, with the atoms held. Those are the states that were stable in r²SCAN or might become so, and the hybrid hasn't tested any other charge. The valence-band top is the perfect cell's highest level, moved by r²SCAN's step from its k-point to the true top, and the gap of 4.5 eV is HSE06's by our DFT code.", "As the Fermi level rises through the gap, the defect's charge goes from +1 to 0. (+1/0) is shallow: no deeper state of its electron was found, and a hydrogen-like model with a calculated band mass of 0.29 free-electron masses binds it by roughly 0.04 eV. No negative state was found to be stable in the gap.", "Counting from the valence-band top, the study from r²SCAN's energies, in the same gap, has (+1/0) shallow, about 0.04 eV from the conduction-band bottom by a hydrogen-like model.", "At a charge of +1, it has 4 O at 1.68 Å, where Ga had 4 O at 1.86 to 1.90 Å.", "In HSE06 some of the charge is in a band at a charge of 0, so that state is left out.", "These further numbers aren't settled. A state at a charge of 0 isn't counted, since some of the charge is in a band. If it is counted, then by HSE06's own states, at +1 and 0, (+1/0) lies 0.74 eV inside the conduction band. The energy of so spread an electron depends on the cell. At its one k-point, the perfect crystal's lowest empty level lies 1.13 eV above the conduction-band bottom, and the electron gains up to 0.15 eV by exchange with itself.", "A shallow level's depth isn't the hybrid's own, since the model takes its mass and permittivity from the study in r²SCAN. HSE06 often makes so wide a gap too narrow, by a few tenths of an eV or, in the widest, by over 2 eV, so levels may lie further from one edge or both than is given, and one just inside the true gap may be missed.", "The remaining notes are on the crystal's structure and ground state.", "The crystal lies 6 meV per atom above another structure of this formula, one from OQMD in space group P4_122."], "on_the_method": {"known_error": "Twenty donors' levels were 0.13 eV from measured ones on average, but the eight deeper than 0.1 eV were 0.3 off and the worst 1.2."}}, "run_times": {"this_property": ["Our DFT code, r²SCAN single point (14 atoms, 4×4×4 k-mesh): 5 s on 4 vCPUs (Intel Xeon 6975P-C).", "Our DFT code, HSE06 single point with band energies (14 atoms, 48 k-points, bands at 1 k-point): 23 s on 16 vCPUs (AMD EPYC).", "Our DFT code, r²SCAN single point with band energies (14 atoms, 5×5×5 k-mesh, bands at 4 k-points): 8 s on 4 vCPUs (AMD EPYC).", "Our DFT code, r²SCAN DFPT Γ-point phonons, permittivity and Born charges with their ground state (14 atoms, 4×4×4 k-mesh, further k-points of its own for the field's response): 25 s on 16 vCPUs (AMD EPYC).", "pydefect, finite-size charge corrections, 14 runs: 2 to 3 s each on 4 vCPUs (AMD EPYC), summing to 31 s.", "Its runs, timed or not, include those on the perfect crystal, and the semilocal search for the defect's structures."]}}